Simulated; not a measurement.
{"formula": "CaSnO3", "space_group": "Pnma", "property": "Seebeck coefficient against doping and temperature", "of": {"carriers": "holes"}, "method": {"name": "Boltzmann equation at a constant relaxation time, on HSE06's bands with spin–orbit coupling, as our own script fitted them to its levels and r²SCAN's", "program": "The DFT code and BoltzTraP2 26.3.1", "known_error": "In our only tests with gaps over 1 eV in r²SCAN, on three oxides and TiCoSb, whose gaps reach 2.2 eV, it fell short of all 14 measured coefficients, typically by a third."}, "notes": ["BoltzTraP2 interpolated the bands from 145 k-points that symmetry leaves distinct, and misses further points near the edges by about 3 meV.", "Each mass is that of one parabolic band with as many holes and the same conductivity or Seebeck coefficient.", "The values without an axis are for grains of all orientations side by side.", "While one sign of carrier conducts, the coefficient depends on how the relaxation time changes with energy, and not on its length. The second set of values has scattering in proportion to the density of states, which in doped crystals missed measurements by more, nearly always falling short, and sometimes had the wrong sign.", "Doping only moves the Fermi level in the static crystal's bands, which is crude at 10²¹ per cm³. Phonon drag and polarons are left out, and whether the crystal can be so doped or so heated isn't calculated.", "The remaining notes are on the crystal's structure and ground state.", "The gap in r²SCAN is typically 20 to 30% too narrow, by our tests."], "caution": "Some of these results are doubtful; see the notes after them.", "values": {"net_doping_per_cm3": [1e+18, 1e+19, 1e+20, 1e+21], "seebeck_coefficient_microvolt_per_K": {"300 K": [731, 533, 336, 157], "600 K": [839, 640, 443, 251], "900 K": [896, 697, 499, 304]}, "seebeck_coefficient_with_scattering_by_density_of_states_microvolt_per_K": {"300 K": [668, 470, 274, 91], "600 K": [762, 564, 366, 173], "900 K": [824, 626, 428, 232]}, "seebeck_coefficient_by_axis_microvolt_per_K": {"a": {"300 K": [719, 521, 324, 144], "600 K": [819, 620, 423, 231], "900 K": [886, 688, 490, 296]}, "b": {"300 K": [766, 568, 372, 192], "600 K": [885, 687, 489, 296], "900 K": [924, 726, 528, 330]}, "c": {"300 K": [720, 522, 325, 143], "600 K": [810, 612, 414, 220], "900 K": [865, 667, 469, 273]}}, "conductivity_over_relaxation_time_1e18_per_ohm_m_s": {"300 K": [0.0073, 0.073, 0.72, 6.6], "600 K": [0.0047, 0.047, 0.47, 4.4], "900 K": [0.0033, 0.033, 0.33, 3.2]}, "conductivity_over_relaxation_time_by_axis_1e18_per_ohm_m_s": {"a": {"300 K": [0.0074, 0.074, 0.73, 6.4], "600 K": [0.0042, 0.042, 0.42, 3.8], "900 K": [0.0027, 0.027, 0.27, 2.6]}, "b": {"300 K": [0.0053, 0.053, 0.53, 5.5], "600 K": [0.0049, 0.049, 0.49, 4.9], "900 K": [0.0041, 0.041, 0.41, 4.1]}, "c": {"300 K": [0.0092, 0.092, 0.91, 7.9], "600 K": [0.0051, 0.051, 0.51, 4.6], "900 K": [0.0031, 0.031, 0.31, 2.9]}}, "fermi_level_below_the_valence_band_top_eV": {"300 K": [-0.16, -0.1, -0.04, 0.04], "600 K": [-0.39, -0.27, -0.15, -0.02], "900 K": [-0.64, -0.46, -0.29, -0.1]}, "conductivity_mass_in_electron_masses": {"300 K": [3.9, 3.9, 3.9, 4.3], "600 K": [5.9, 5.9, 6.0, 6.4], "900 K": [8.5, 8.5, 8.5, 8.8]}, "seebeck_mass_in_electron_masses": {"300 K": [6.3, 6.3, 6.3, 6.5], "600 K": [7.2, 7.2, 7.3, 7.4], "900 K": [7.5, 7.5, 7.5, 7.5]}, "highest_power_factor_over_relaxation_time_1e10_W_per_m_K2_s": {"300 K": 16, "600 K": 28, "900 K": 29}, "doping_at_that_power_factor_per_cm3": {"300 K": 1e+21, "600 K": 1e+21, "900 K": 1e+21}, "seebeck_coefficient_at_that_power_factor_microvolt_per_K": {"300 K": 157, "600 K": 251, "900 K": 304}, "gap_of_these_bands_eV": 4.19}, "structure": {"cell": {"a": 5.684, "b": 7.894, "c": 5.513}, "sites": [["Ca", "4c", 0.0533, 0.25, 0.4859], ["Sn", "4a", 0, 0, 0], ["O", "4c", 0.4615, 0.25, 0.6034], ["O", "8d", 0.2012, 0.5542, 0.6978]], "relaxed_in": "r²SCAN", "starting_structure": "a measured one from the Crystallography Open Database"}, "ground_state": {"method": "r²SCAN", "program": "dft", "energy_above_hull_meV_per_atom": 0, "magnetic_order": "none"}, "notes_on_the_results": {"notes": ["The bands are r²SCAN's, corrected by a fit to HSE06's own levels at 50 k-points. Near the edges the fit misses a point that is left out of it by about 12 meV, on average.", "The bands have a gap of 4.19 eV, against a gap of 3.25 eV in r²SCAN with spin–orbit coupling.", "Within 0.3 eV of their top, the valence bands have maxima at the zone-boundary point k = (0.5, 0, 0.5) (one valley, shared by 2 bands), at Γ (one valley, 0.10 eV lower), at the zone-boundary point k = (0.5, 0, 0.5) (one valley, shared by 2 bands, 0.11 eV lower), at a point near k = (0, 0.38, 0) (2 valleys, 0.12 eV lower) and further off at other points. Here k is in the reciprocal axes of the conventional cell. Near the valence band's top the fit misses one of HSE06's own levels by 47 meV, so a valley there may be only the fit's, and the holes' masses and coefficients may be well off. Valleys with a barrier of under 15 meV between them count as one.", "The highest power factor is sought among the dopings of 10¹⁷ to 10²¹ per cm³ that give the coefficient the carriers' own sign, and leave the Fermi level within 0.5 eV of the gap. At 300, 600 and 900 K it is still rising at one of those limits."]}, "run_times": {"this_property": ["r²SCAN+SOC single point with band energies, 6 runs (20 atoms, 36 k-points): from 23 s (bands at 5 k-points) to 2.4 min (bands at 60 k-points) on 16 vCPUs, summing to 9.1 min.", "Gaussian-process model of a hybrid's correction to the bands, 4 runs: 1 to 3 s each on 4 vCPUs (Intel Xeon), summing to 8 s.", "HSE06+SOC single point with band energies, 6 runs (20 atoms, 3×3×3 k-mesh, light settings): from 2.7 min (bands at 6 k-points) to 6.7 min (bands at 9 k-points) on 32 vCPUs (AMD EPYC), summing to 24 min.", "BoltzTraP2, band interpolation and Boltzmann transport (20 atoms, 19 bands, 145 irreducible k-points): 7 s on 4 vCPUs (Intel Xeon).", "BoltzTraP2, band interpolation and search for valleys (20 atoms, 19 bands, 145 irreducible k-points): 3 s on 4 vCPUs (Intel Xeon).", "Together these used 15 vCPU-hours."]}}